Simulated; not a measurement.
{"formula": "FeGe2", "space_group": "I4/mcm", "property": "surface energy and work function", "of": {"face": "(1 1 0)", "terminations": ["2 Ge, with Ge at 1.29 Å beneath it as cut", "Ge, with 2 Fe at 0.80 Å beneath it as cut"]}, "method": {"name": "r²SCAN on a slab", "program": "dft", "known_error": "In our r²SCAN tests on four faces of Fe and Ni, work functions were 0.25 to 1.0 eV too low, and Fe's mean surface energy matched measurement; other magnets' are untested."}, "notes": ["The slab was started in the crystal's magnetic order, and no other was tried at the face.", "The surface stress is rough: in our test on one face of a metal, it went from 0.8 to 1.9 N/m with the mesh and the thickness.", "The moments are sizes, for each element's outermost atoms, however deep those lie. Each is within a sphere whose radius is about 0.4 of its atom's shortest bond, so a change in that bond at the face changes the value by that alone.", "The cut breaks 19.5 Fe–Ge (2.55 Å) and 4.9 Ge–Ge (2.59 Å) bonds per nm², for the two new faces together.", "The slab's two sides differ, so its energy and stress are their means, and any pair of numbers is in the order of the terminations.", "The slab is bare and stoichiometric. A learned potential (PET-OMat) chose its cut and starting positions, from which r²SCAN relaxed it, with its middle held. A reconstruction may have been missed, and no other thickness was tried.", "The remaining notes are on the crystal's structure and ground state.", "r²SCAN puts the magnetic metals Cr, Fe and Co too low in energy beside many of their compounds, so one that has been made can seem unstable, most of all where that element is among its competing phases.", "r²SCAN can give a metal moments that are too large, or that the real one lacks, and can choose the wrong order."], "structure": {"cell": {"a": 5.911, "c": 4.918}, "sites": [["Fe", "4a", 0, 0, 0.25], ["Ge", "8h", 0.1547, 0.6547, 0]], "relaxed_in": "r²SCAN", "starting_structure": "a calculated one from the Materials Project", "slab": {"atoms": 36, "thickness_A": 12.5, "surface_cell": {"a": 4.92, "b": 8.36, "gamma": 90.0}}}, "values": {"mean_surface_energy_J_per_m2": 1.13, "work_function_eV": [4.77, 4.66], "mean_tensile_surface_stress_averaged_over_directions_N_per_m": 1.8, "outer_atoms_move_out_from_slab_middle_A": [{"Ge": 0.11}, {"Ge": 0.04}], "moment_within_spheres_of_topmost_atoms_μB": [{"Fe": 2.2}, {"Fe": 2.38}], "their_moment_within_spheres_in_the_crystal_μB": [{"Fe": 2.08}, {"Fe": 2.08}]}, "ground_state": {"method": "r²SCAN", "program": "dft", "energy_above_hull_meV_per_atom": 130, "magnetic_order": "antiferromagnetic"}, "run_times": {"this_property": ["The learned potential PET-OMat, first guess at the structure, which DFT may not use (12 atoms): 7 s on 4 vCPUs (Intel Xeon).", "The learned potential PET-OMat, screening and relaxations of candidate slabs, 3 runs (at most 96 atoms): from 41 s (1 face) to 2.7 min (12 faces) on 16 vCPUs, summing to 4.2 min.", "r²SCAN relaxation in a fixed cell, 3 runs (spin-polarised, cell with vacuum): from 6.7 min (24 atoms, 56 k-points, 4 steps) to 16 min (36 atoms, 35 k-points, 4 steps) on 16 vCPUs, summing to 32 min.", "r²SCAN single point, 6 runs (spin-polarised): from 69 s (12 atoms, 1,210 k-points) to 12 min (36 atoms, 80 k-points, cell with vacuum) on 16 vCPUs, summing to 31 min.", "Together these used 18 vCPU-hours.", "These runs were for 3 cuts of its faces together."]}}